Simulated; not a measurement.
{"formula": "ScIr2Ga7", "space_group": "I4/mmm", "property": "plasma frequency and Fermi velocity", "method": {"name": "r²SCAN", "program": "The DFT code and BoltzTraP2 26.3.1", "known_error": "In our tests on 28 metals, its plasma frequencies missed the measured ones by 13% in the median and were mostly too high, most of all in the magnets Fe and FeSn, at 1.7 and 2.6 times the measured."}, "notes": ["BoltzTraP2 interpolated the bands from 2044 irreducible k-points. The sums over the Fermi surface are at 300 K, without spin–orbit coupling. The plasma frequency is Drude's, unscreened. All electrons are taken to have one mean free path λ, which isn't calculated. Correlations that make electrons heavier are left out."], "structure": {"cell": {"a": 4.153, "c": 19.749}, "sites": [["Sc", "2a", 0, 0, 0], ["Ir", "4e", 0, 0, 0.1696], ["Ga", "2b", 0, 0, 0.5], ["Ga", "4d", 0, 0.5, 0.25], ["Ga", "8g", 0, 0.5, 0.1023]], "relaxed_in": "r²SCAN", "starting_structure": "a calculated one, made by putting other elements into a structure from the Materials Project or the Crystallography Open Database and relaxing it with the learned potential PET-OMat"}, "values": {"plasma_frequency_eV": 5.25, "rms_fermi_velocity_1e5_m_per_s": 6.3, "resistivity_times_mean_free_path_1e-16_ohm_m2": 12.0, "lowest_plasma_frequency_eV": 4.62, "highest_plasma_frequency_eV": 5.55, "resistivity_times_mean_free_path_along_best_axis_1e-16_ohm_m2": 11.0, "resistivity_times_mean_free_path_along_worst_axis_1e-16_ohm_m2": 15.0}, "ground_state": {"method": "r²SCAN", "program": "dft", "energy_above_hull_meV_per_atom": 49, "magnetic_order": "none"}, "notes_on_the_results": {"notes": ["The plasma frequency is 5.55 eV in the ab plane and 4.62 along c, with a root mean square of 5.25. On their own k-mesh, these sums have 0.45 states per eV and atom at the Fermi level.", "The resistivity times λ is 11.0 × 10⁻¹⁶ Ω m² in the ab plane and 15.0 along c, with a harmonic mean of 12.0."]}, "run_times": {"this_property": ["r²SCAN single point with band energies (10 atoms, 256 k-points, bands at 60 k-points): 19 s on 4 vCPUs (AMD EPYC).", "r²SCAN single point with band energies, 9 runs (10 atoms, 256 k-points): from 9 s (bands at 157 k-points) to 25 s (bands at 1,022 k-points) on 16 vCPUs (AMD EPYC), summing to 2.8 min.", "BoltzTraP2, band interpolation and Boltzmann transport, 5 runs (10 atoms, 7 bands): from 8 s (60 irreducible k-points) to 33 s (2,044 irreducible k-points) on 4 vCPUs (AMD EPYC), summing to 77 s.", "Together these used 51 vCPU-minutes."]}}